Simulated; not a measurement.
{"formula": "Zr6ZnIn5", "space_group": "Cmmm", "property": "relaxed structure and formation energy", "method": {"name": "r²SCAN", "program": "dft", "known_error": "On alloys and other crystals with few anions or none in our tests, it missed measured formation enthalpies by 0.05 eV per atom and volumes by 1.5% on average. Its competing phases and elements may have used any of our builds. Put on one zero, their energies agreed within 0.13 meV per atom in nine of ten, but about one magnetic run in fifty ended in another state."}, "notes": ["A learned potential took the relaxation's first steps, and DFT finished it. No distortion of lower symmetry was looked for, except any that an order of spins or orbitals brings, so the crystal may be unstable against one.", "The hull is built from a list of measured and predicted phases of these elements, in the same method. Most of those were relaxed by a learned potential and then loosely by DFT, which in a few left the potential's cell as it was.", "In our tests the cohesive energies of 22 transition metals missed by 0.4 eV per atom on average, and a compound carries its elements' errors in proportion.", "The states at the Fermi level are averaged over about 0.1 eV.", "A label such as Zr1 counts that element's sites, in the structure's order.", "The formation energy is relative to ω-Zr (lower in r²SCAN than its usual form), hcp Zn and tetragonal In.", "Our list of phases has no other structure of this formula, so none was compared."], "caution": "Some of these results are doubtful; see the notes after them.", "values": {"formation_energy_eV_per_atom": -0.401, "energy_above_hull_meV_per_atom": 18, "cohesive_energy_eV_per_atom": 4.37, "band_gap_eV": 0.0, "states_at_fermi_level_per_eV_per_atom": 0.66, "unenhanced_sommerfeld_coefficient_mJ_per_K2_per_mol_of_atoms": 1.55, "density_g_per_cm3": 7.69, "volume_Å3_per_atom": 21.36, "magnetic_order": "none", "list_of_orders": [{"order": "parallel spins", "energy_meV_per_magnetic_atom": -1.1}, {"order": "no moments", "energy_meV_per_magnetic_atom": 0}], "dimensions_of_bonding": 3, "is_polar": false, "nearest_neighbours_Å": {"Zr–In": 3.03, "Zr–Zn": 3.06, "In–In": 3.12}, "neighbours": {"Zr1": "6 In (2 at 3.03 and 4 at 3.16 Å), 2 Zn at 3.06 Å and 4 Zr at 3.11 Å [cuboctahedron]", "Zr2": "1 Zn at 3.06 Å, 7 In at 3.07 to 3.16 Å and 4 Zr (2 at 3.11 and 2 at 3.15 Å) [cuboctahedron]", "Zn": "8 Zr at 3.06 Å and 4 In at 3.09 Å [cuboctahedron]", "In1": "4 In at 3.12 Å and 8 Zr (4 at 3.14 and 4 at 3.16 Å) [cuboctahedron]", "In2": "8 Zr (2 at 3.03, 4 at 3.07 and 2 at 3.12 Å), 2 Zn at 3.09 Å and 2 In at 3.19 Å [cuboctahedron]", "In3": "4 In at 3.12 Å and 8 Zr (4 at 3.15 and 4 at 3.16 Å) [cuboctahedron]"}, "lowest_mixture_of_other_formulas": [{"formula": "ZrIn", "space_group": "P4/mmm", "share_of_atoms": 0.667, "formation_energy_eV_per_atom": -0.434, "structure_is_from": "the Materials Project"}, {"formula": "Zr5ZnIn3", "space_group": "P6_3/mcm", "share_of_atoms": 0.25, "formation_energy_eV_per_atom": -0.392, "structure_is_by_analogy": true}, {"formula": "ZrZn2", "space_group": "Fd-3m", "share_of_atoms": 0.083, "formation_energy_eV_per_atom": -0.374, "structure_is_from": "the Materials Project"}], "energy_above_that_mixture_meV_per_atom": 18}, "structure": {"cell": {"a": 4.41, "b": 13.254, "c": 8.771}, "sites": [["Zr", "4k", 0, 0, 0.242], ["Zr", "8n", 0, 0.3347, 0.2441], ["Zn", "2b", 0.5, 0, 0], ["In", "2c", 0.5, 0, 0.5], ["In", "4i", 0, 0.163, 0], ["In", "4j", 0, 0.1666, 0.5]], "relaxed_in": "r²SCAN", "before_relaxation": {"source": "a calculated one from the Alexandria database", "space_group": "Cmmm", "cell": {"a": 4.441, "b": 13.282, "c": 8.804}, "sites": [["Zr", "4k", 0, 0, 0.2419], ["Zr", "8n", 0, 0.3348, 0.2445], ["Zn", "2b", 0.5, 0, 0], ["In", "2c", 0.5, 0, 0.5], ["In", "4i", 0, 0.1635, 0], ["In", "4j", 0, 0.1666, 0.5]]}}, "notes_on_the_results": {"notes": ["The relaxed crystal is itself among the listed phases, one from Alexandria.", "This is the lowest state found from nine collinear starts. The list's distances and energies, per Zr, are from rougher runs with fewer k-points, on the structure relaxed from parallel spins. With the two compared states relaxed and with the full k-points, the lowest of them loses its moments."]}, "run_times": {"relaxation_and_ground_state": ["The learned potential PET-MAD, first guess at the structure, which DFT may not use (12 atoms): 15 s on 4 vCPUs (AMD EPYC).", "r²SCAN single point, 9 runs (12 atoms): from 15 s (120 k-points, light settings) to 61 s (120 k-points, spin-polarised, light settings) on 4 vCPUs (AMD EPYC), summing to 4.5 min.", "r²SCAN single point, 7 runs: from 12 s (12 atoms, 400 k-points) to 26 s (12 atoms, 400 k-points, spin-polarised) on 16 vCPUs (AMD EPYC), summing to 2.4 min.", "r²SCAN relaxation, 3 runs (12 atoms): from 19 s (400 k-points, 4 steps) to 24 s (144 k-points, spin-polarised, 5 steps) on 16 vCPUs (AMD EPYC), summing to 65 s.", "r²SCAN single point with band energies (12 atoms, 162 k-points, bands at 166 k-points): 18 s on 16 vCPUs (AMD EPYC).", "Together these used 80 vCPU-minutes."]}}